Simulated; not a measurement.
{"formula": "TeSe2", "space_group": "P2_1", "property": "Raman spectrum", "method": {"name": "harmonic modes at Γ, from force constants by displacements in r²SCAN+rVV10, and Born charges and Raman tensors by perturbation theory in r²SCAN, with Placzek's formula for a powder's areas at 532 nm and 300 K, off resonance", "program": "The DFT code, with our own scripts for the modes, their symmetries and their areas", "known_error": "In our tests on 40 insulators, half of 110 measured Raman lines were met within 1.4%, and nine in ten within 7%; the line of largest area was the one that is measured strongest in 8 of 10 crystals (whose spectra we took from memory), and no efficiency was set against a measured one."}, "notes": ["Strongest means of largest area. Widths aren't calculated, and a narrow line may stand taller.", "Only a few kinds of bond are examined in naming a mode's motion, so it may also stretch others.", "Polar modes are given at their transverse frequencies, with only the Raman area that is scattered within about 15 cm⁻¹ of those. Their longitudinal and oblique waves scatter at other frequencies, and are left out of the lines, the total and the shares.", "Stability away from Γ wasn't calculated.", "The values leave out spin–orbit coupling.", "The remaining notes are on the crystal's structure and ground state.", "Without spin–orbit coupling, a narrow gap in r²SCAN+rVV10 of a compound of Sb, Te, Hg or Tl can be too wide as well as too narrow."], "caution": "Some of these results are doubtful; see the notes after them.", "values": {"lines_allowed_by_symmetry": 15, "strongest_line_cm-1": 221, "strongest_line_percent_of_area": 16, "strongest_line_efficiency_1e-9_per_cm_per_sr": 26000, "total_efficiency_1e-9_per_cm_per_sr": 160000, "lines": [{"frequency_cm-1": 31, "symmetry": "B", "area_percent_of_strongest": null, "kinetic_energy_and_motion": "Te 52%, Se 48%"}, {"frequency_cm-1": 40, "symmetry": "A", "area_percent_of_strongest": null, "kinetic_energy_and_motion": "Se 53%, Te 47%"}, {"frequency_cm-1": 52, "symmetry": "A", "area_percent_of_strongest": 61, "kinetic_energy_and_motion": "Se 57%, Te 43%"}, {"frequency_cm-1": 88, "symmetry": "A", "area_percent_of_strongest": 15, "kinetic_energy_and_motion": "Se 62%, Te 38%"}, {"frequency_cm-1": 97, "symmetry": "B", "area_percent_of_strongest": 64, "kinetic_energy_and_motion": "Se 63%, Te 37%"}, {"frequency_cm-1": 99, "symmetry": "A", "area_percent_of_strongest": 93, "kinetic_energy_and_motion": "Se 54%, Te 46%"}, {"frequency_cm-1": 107, "symmetry": "B", "area_percent_of_strongest": 18, "kinetic_energy_and_motion": "Se 61%, Te 39%"}, {"frequency_cm-1": 124, "symmetry": "A", "area_percent_of_strongest": 67, "kinetic_energy_and_motion": "Se 75%, Te 25%"}, {"frequency_cm-1": 133, "symmetry": "B", "area_percent_of_strongest": 10, "kinetic_energy_and_motion": "Se 77%, Te 23%"}, {"frequency_cm-1": 181, "symmetry": "A", "area_percent_of_strongest": 94, "kinetic_energy_and_motion": "Se 82%, Te 18%"}, {"frequency_cm-1": 184, "symmetry": "B", "area_percent_of_strongest": 18, "kinetic_energy_and_motion": "Se 76%, Te 24%"}, {"frequency_cm-1": 187, "symmetry": "B", "area_percent_of_strongest": 26, "kinetic_energy_and_motion": "Se 66%, Te 34%"}, {"frequency_cm-1": 189, "symmetry": "A", "area_percent_of_strongest": 45, "kinetic_energy_and_motion": "Se 61%, Te 39%"}, {"frequency_cm-1": 221, "symmetry": "A", "area_percent_of_strongest": 100, "kinetic_energy_and_motion": "Se 100%; stretches Se–Se"}, {"frequency_cm-1": 223, "symmetry": "B", "area_percent_of_strongest": 5, "kinetic_energy_and_motion": "Se 99%; stretches Se–Se"}], "optical_modes_by_where_symmetry_allows_them": {"Raman and infrared": "8A + 7B"}, "mean_electronic_permittivity": 11.41}, "structure": {"cell": {"a": 5.245, "b": 4.15, "c": 8.799, "beta": 102.66}, "sites": [["Te", "2a", 0.0989, 0, 0.2296], ["Se", "2a", 0.2839, 0.8975, 0.8781], ["Se", "2a", 0.489, 0.391, 0.331]], "relaxed_in": "r²SCAN+rVV10", "starting_structure": "a calculated one from the Alexandria database"}, "ground_state": {"method": "r²SCAN+rVV10", "program": "dft", "energy_above_hull_meV_per_atom": 28, "magnetic_order": "none"}, "notes_on_the_results": {"notes": ["Its lines under 50 cm⁻¹ aren't counted among the strongest, in the shares or in the efficiencies. They lie close to the laser's own line, and their areas go nearly as the inverse square of an unsure frequency. As calculated, and in percent of the strongest line above 50 cm⁻¹, those areas are 84 at 31 and 105 at 40 cm⁻¹.", "The line at 181 cm⁻¹ is 94% as strong as the strongest, so a small error could make them change places.", "In the vibration at 221 cm⁻¹, with the largest move of an atom taken as 0.1 Å, the first-order changes of length include +0.19 Å for Se–Se (2.40 Å long) and −0.02 to −0.01 Å for Te–Se (2.61 Å long).", "For the three strongest lines above 50 cm⁻¹, the sites with at least 15% of the kinetic energy are: Se2 (58%) and Se1 (42%) in the A line at 221 cm⁻¹; Se2 (65%), Te (18%) and Se1 (16%) in the A line at 181 cm⁻¹; Te (46%), Se2 (37%) and Se1 (17%) in the A line at 99 cm⁻¹. An element's sites are numbered in the structure's order.", "With a least direct gap of only 1.23 eV in r²SCAN+rVV10, the Raman strengths are rough, and in our test a gap of 1.2 eV gave ZnO the wrong strongest line. They grow fast as a gap narrows, so any error in the gap shows in them, and a laser of 2.33 eV that is near the real gap, or above it, gives other strengths, by resonance.", "The remaining notes are on the crystal's structure and ground state.", "The crystal lies 28 meV per atom above another structure of this formula, one from the Materials Project in space group C2."]}, "run_times": {"this_property": ["r²SCAN+rVV10 finite-difference Γ-point phonons with their ground state (6 atoms, 120 k-points): 67 s on 16 vCPUs (AMD EPYC).", "r²SCAN DFPT permittivity and Born charges with their ground state (6 atoms, 120 k-points, further k-points of its own for the field's response): 50 s on 16 vCPUs (AMD EPYC).", "r²SCAN DFPT Raman tensors and χ⁽²⁾ with their ground state (6 atoms, 90 k-points, 400-point k-mesh for the density and further k-points of its own for the field's response): 5.4 min on 16 vCPUs (Intel Xeon).", "Together these used 2.0 vCPU-hours."]}}